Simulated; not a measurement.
{"formula": "Th3PN3", "space_group": "R-3", "property": "band gap under pressure", "method": {"name": "r²SCAN, from cells of slightly less and more volume with the shape and atoms relaxed, at 0 K", "program": "dft", "known_error": "In our tests of r²SCAN on nine mostly stiff crystals without moments, the gap's dE/d ln V was on average 1.0 eV from the measured one and its dE/dP 7 meV per GPa, though a soft crystal's error per GPa can be many times that."}, "notes": ["The slopes leave out spin–orbit coupling, which can change them."], "caution": "Some of these results are doubtful; see the notes after them.", "values": {"gap_slope_with_pressure_meV_per_GPa": -16.9, "gap_slope_with_log_volume_eV": 1.8, "least_direct_gap_slope_with_log_volume_eV": null, "hydrostatic_bulk_modulus_GPa": 106}, "structure": {"cell": {"a": 6.986, "c": 21.035}, "sites": [["Th", "18f", 0.0036, 0.3545, 0.4028], ["P", "6c", 0, 0, 0.1668], ["N", "18f", 0.0087, 0.3213, 0.6231]], "relaxed_in": "r²SCAN", "starting_structure": "a calculated one from the Alexandria database"}, "ground_state": {"method": "r²SCAN", "program": "dft", "energy_above_hull_meV_per_atom": 22, "band_gap_eV": 0.68, "band_gap_with_spin_orbit_eV": 0.69, "magnetic_order": "none"}, "notes_on_the_results": {"notes": ["With 2% less and more volume (steps of 0.02 in ln V), and the shape and atoms relaxed, the pressure changes by +2.21 and −2.04 GPa, which is a bulk modulus of 106 GPa. Each 1% of volume changes a by 0.25% and c by 0.50%.", "The r²SCAN gap changes by −38 meV when squeezed and by +34 meV when stretched, so dE/d ln V is 1.80 eV and dE/dP is −16.9 meV per GPa.", "The least direct gap changes by −31 meV when squeezed and by +18 meV when stretched. Those make no single slope. The squeezed side alone gives a dE/d ln V of 1.56 eV and the stretched side 0.91, and neither counts as a result.", "The remaining notes are on the crystal's structure and ground state.", "At its size, the gap in r²SCAN is typically 20 to 40% too narrow, by our tests, and can be under half the real one."]}, "run_times": {"this_property": ["r²SCAN relaxation in a fixed cell, 7 runs (14 atoms, 162 k-points): from 6 s (3 steps) to 18 s (4 steps) on 16 vCPUs, summing to 97 s.", "r²SCAN single point with band energies, 2 runs (14 atoms, 98 k-points, bands at 38 k-points): 9 to 11 s each on 16 vCPUs (Intel Xeon).", "r²SCAN single point with band energies (14 atoms, 98 k-points, bands at 17 k-points): 19 s on 4 vCPUs (Intel Xeon).", "Together these used 32 vCPU-minutes."]}}